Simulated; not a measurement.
{"formula": "SrAu10Zn2", "space_group": "Fmmm", "property": "orbital make-up of the electronic states", "method": {"name": "r²SCAN, with Löwdin's projections of the states", "program": "our DFT code", "known_error": "In our tests on 61 crystals, our DFT code and VASP agreed within 0.05 eV on a centre and 1 point on a share nine times in ten, but another choice of orbitals often changes a share by 10 to 60% of itself, and typically moves a centre by 0.1 eV, or by 0.3 for an early metal's d and 0.7 for a metal's p."}, "notes": ["Our DFT code projects the states on free atoms' orbitals, made orthogonal by Löwdin's method, and our own script averages over energy, so counts and shares are approximate.", "A shell's centre is the mean energy of the middle 80% of its filled states, over all its element's atoms, and its marks are the means around their 10% and 90% points. Its count includes its share of the bonds, so a formally empty shell has one too.", "In our tests against measurement (in arXiv:1505.05245 and arXiv:2007.11150), r²SCAN put the d states of Zn and Cd 1.6 to 3.2 eV too high.", "Energies are from the Fermi level, and states are counted down to −12 eV, or −17 for Zn 3d. A shell may have gaps between its marks, so its centre is a mean and needn't be a level. Weight in a distant band can pull a mark far out, and the centre too.", "Densities of states are of both spins, and are converged to about 5%, except beside narrow peaks and in dips. Those at the Fermi level are averaged over about 0.1 eV, so beside a steep edge they take in its tail.", "The empty d shell of Sr is projected on for the shares, and not for the counts.", "The d shell of Sr is wide enough to take in part of the neighbours' states, so its weight at the Fermi level can be too high.", "These states are calculated without spin–orbit coupling, which would split Au 5d."], "caution": "Some of these results are doubtful; see the notes after them.", "structure": {"cell": {"a": 5.486, "b": 12.717, "c": 13.972}, "sites": [["Sr", "4a", 0, 0, 0], ["Au", "8e", 0.25, 0.25, 0], ["Au", "16m", 0, 0.1105, 0.3794], ["Au", "16m", 0, 0.166, 0.174], ["Zn", "8d", 0.25, 0, 0.25]], "relaxed_in": "r²SCAN", "starting_structure": "a calculated one from the Alexandria database"}, "values": {"filled_shells": {"Au 5d": {"electrons_per_atom": 9.8, "centre_eV": -4.41, "lower_mark_eV": -6.2, "upper_mark_eV": -2.7}, "Zn 3d": {"electrons_per_atom": 10.0, "centre_eV": -7.74, "lower_mark_eV": -8.1, "upper_mark_eV": -6.6}}, "states_at_the_fermi_level_per_eV_per_atom": 0.27, "mean_states_per_eV_per_atom_in_ranges_from_the_fermi_level": {"−1.5 to 0 eV": 0.29, "−0.3 to 0 eV": 0.29, "0 to 0.3 eV": 0.26, "0 to 1.5 eV": 0.29}, "shares_at_the_fermi_level_percent": {"Au 5d": 20, "Sr 4d": 9, "Zn 3d": 1, "the rest": 70}, "states_at_the_fermi_level_per_eV_per_atom_of_its_element": {"Sr 4d": 0.32, "Au 5d": 0.071, "Zn 3d": 0.009}}, "ground_state": {"method": "r²SCAN", "program": "our DFT code", "energy_above_hull_meV_per_atom": 19, "magnetic_order": "none"}, "notes_on_the_results": {"notes": ["Within 1.5 eV of the Fermi level the density of states, per eV and atom and averaged over about 0.1 eV, is highest (0.39) at +1.15 eV. Within 1.5 eV of the Fermi level it is lowest (0.23) at +0.35 eV.", "The rest of the states lies in shells that aren't named, such as most elements' outer s, or in no orbital, as between the atoms. At the Fermi level it is so large that the named shells are a poor description. Most metals' empty p shells aren't projected on, so their neighbours' counts and shares take in part of that weight."]}, "run_times": {"this_property": ["Our DFT code, r²SCAN single point with density of states, 2 runs (13 atoms, 8×8×8 k-mesh, 14×14×14 k-mesh for the density of states): 79 to 80 s each on 16 vCPUs (AMD EPYC).", "Of these, the runs added for the analysis of the shells (methods run: r²SCAN) used 21 vCPU-minutes.", "Of these, the runs added for the analysis of the Fermi level (methods run: r²SCAN) used 21 vCPU-minutes.", "A calculation may also rest on runs that weren't added for it."]}}